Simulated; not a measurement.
{"formula": "Tl4SmY3S8", "space_group": "R-3m", "property": "band gap", "method": {"name": "HSE06, without phonons or spin–orbit coupling, but for the values that name the coupling", "program": "our DFT code", "known_error": "In our tests on six semiconductors with 4f electrons in the core, HSE06's gap was narrower than the measured one, mostly an edge of absorption, by 0.35 eV on average and by up to 0.6."}, "notes": ["Whether the gap is direct is left open, since the calculated cell is nearly 4 copies of a smaller one, whose bands it folds together.", "Real 4f levels can lie within the gap, and absorb light below it.", "The remaining notes are on the crystal's structure and ground state.", "Sm is calculated as trivalent, with its 4f electrons held in the core, so their moment and levels are left out. Its PAW file is pslibrary's, regenerated with an added f projector that was set by agreement with VASP.", "Sm's empty 4f level may really lie below the conduction band, and narrow the gap.", "The ground state's values with spin–orbit coupling are our DFT code's without it, plus the changes that VASP finds in r²SCAN, since our DFT code can't add it with our PAW files that hold 4f electrons in the core."], "caution": "The crystal's structure or ground state is in some doubt; see the notes after the results.", "structure": {"cell": {"a": 8.033, "c": 22.36}, "sites": [["Tl", "3a", 0, 0, 0], ["Tl", "9e", 0.5, 0, 0], ["Sm", "3b", 0, 0, 0.5], ["Y", "9d", 0.5, 0, 0.5], ["S", "6c", 0, 0, 0.2332], ["S", "18h", 0.1643, 0.8357, 0.0994]], "relaxed_in": "r²SCAN+rVV10", "starting_structure": "a calculated one from the Alexandria database"}, "values": {"band_gap_eV": 2.03, "gap_type": null, "least_direct_gap_eV": null, "band_gap_with_spin_orbit_eV": 1.92}, "ground_state": {"method": "r²SCAN+rVV10", "program": "our DFT code", "energy_above_hull_meV_per_atom": 1, "band_gap_eV": 1.7, "band_gap_with_spin_orbit_eV": 1.59, "magnetic_order_without_4f_moments": "none"}, "notes_on_the_results": {"notes": ["The gap with spin–orbit coupling is HSE06's, less the 0.11 eV that the coupling takes from the gap in VASP's r²SCAN on this structure. That is only an estimate, and may be too wide, since VASP's band edges weren't searched for. The coupling can't be added in our DFT code, since our PAW files with 4f electrons in the core are only scalar-relativistic.", "The remaining notes are on the crystal's structure and ground state.", "The ground state's band edges weren't searched for again with spin–orbit coupling, so its gap with that may be too wide."]}, "run_times": {"this_property": ["Our DFT code, HSE06 single point with band energies (16 atoms, 25 k-points, bands at 1 k-point): 70 s on 16 vCPUs (Intel Xeon)."]}}